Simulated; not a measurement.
{"property": "adsorption energy", "adsorbate": "B2H6", "adsorbate_name": "diborane", "adsorbate_formula": "H6B2", "surface": "dried amorphous SiO₂, with strained, exposed Si and 1.4 free OH per nm²", "series": ["Adsorption of B2H6 on amorphous SiO₂, changing how the surface is ended"], "definition": "The energy of the slab with one adsorbate, less those of the relaxed clean slab and the free adsorbate, so that a negative one means binding. It has no zero-point, thermal or spin–orbit term.", "method": "Plane-wave PAW DFT, with a dipole correction and Gaussian smearing of 0.01 eV, extrapolated to none. r²SCAN+rVV10 relaxed the slabs at a cutoff of 570 eV with the Γ point. rev-vdW-DF2, RPBE-D3, HSE06-D3 and ωB97M-V are self-consistent single points on those structures, at 510 eV (570 for ωB97M-V). D3 is the dftd3 library's, with zero damping for RPBE and Becke–Johnson damping for HSE06. The free adsorbate is in a box, at Γ. The DFT code's cutoffs are the middle of a smooth edge, and its single points have its search for lower electronic states. The slab's runs have no spin, and that with the adsorbate was tested for a magnetic state.", "slab": "The slab was cut from a glass that the learned potential PET-MAD-S 1.6 quenched from the melt, and that r²SCAN+rVV10 relaxed to zero stress. Its lower part is held, and the cut bonds there are capped with H or OH. That potential chose which silanols to condense, and annealed the top, and r²SCAN+rVV10 then chose among several forms. Its cell has 58 O, 29 Si and 8 H, and one adsorbate on one side, which is 0.69 per nm².", "search": "The learned potential PET-MAD with D3 proposed poses from 80 starts and 48 further moves. DFT took a few steps in 10 trials, and went on to relax 4. The search was for the whole molecule, and didn't look for its reactions, whose products may lie much lower. Starts were put in contact, so a barrier may lie between the gas and a structure here.", "known_errors": "Against 14 measured energies of small molecules on hydroxylated silica, r²SCAN+rVV10 failed our check. It missed them by 0.51 eV on average (95% of their mean), mostly binding too strongly, and changes between like cases by 0.30 eV (326%). The other methods' errors in the energies were 83% in rev-vdW-DF2, 78% in RPBE-D3, 101% in HSE06-D3 and 93% in ωB97M-V. All but one of those cases set a powder against the best site of a small patch of glass, which has deep hollows and strained Si. They leave out additions across a Si–O bond, by a rule made after the first results. On quartz, the one crystal, r²SCAN+rVV10's error was 5%. None of those adsorbates had B. In 76 adsorptions of molecules on silicon and, less often, its oxide and nitride, mostly weak ones, the mean differences from our values corrected to CCSD(T) were 8% (0.05 eV) for r²SCAN+rVV10, 10% for rev-vdW-DF2, 12% for ωB97M-V, 15% for RPBE-D3 and 17% for HSE06-D3. In 70 random cases, two searches that were at least as thorough as this one differed by over 0.05 eV in five (by up to 1.2 eV, or about 50%), and in a sixth only one of them found a minimum with the molecule whole. So a lower structure is missed in a few per cent or more. In 25 cases, 1.3 to 2 times the area moved the energy by 0.02 eV on average (1%), and 0.19 at most. In 27 cases on nine crystalline faces, a slab half as thick again moved it by 0.01 eV on average (1%) and 0.08 at most, but on rutile TiO₂(110) the thickness moved it by up to 0.3 eV (12%). ", "notes": ["This is one patch of 1.5 nm² of one glass, whose sites differ from each other and from other patches'. It has strained small rings, and hollows about 5 Å deep. Its two silanols are a vicinal pair, with no hydrogen bond. One top Si is strongly flattened, and may be unusually reactive.", "The energies here count from a higher, metastable form."], "adsorption_energy_eV": {"r²SCAN+rVV10": -0.38, "rev-vdW-DF2": -0.39, "RPBE-D3": -0.4, "HSE06-D3": -0.45, "ωB97M-V": -0.41}, "agreement": "The 5 functionals agree on the sign. They span 0.07 eV, or 18% of r²SCAN+rVV10's value.", "in_r²SCAN+rVV10": {"geometry": {"about": "A bond here is a distance within 0.4 Å of the sum of two covalent radii, or 0.3 Å with H.", "binding": "No atom of it is within bonding distance of the surface, and it has no ordinary hydrogen bond.", "pair_that_comes_nearest_to_a_bond_ang": {"adsorbate H to surface H": 1.99}, "height_of_its_lowest_B_over_the_outermost_O_ang": -0.42, "its_most_changed_bonds_free_and_adsorbed_ang": {"B–H": [[1.313, 1.323], [1.313, 1.323], [1.313, 1.306], [1.188, 1.194]]}, "largest_move_in_the_slab_but_for_H_ang": {"O": 0.21}, "shortest_distance_to_its_periodic_images_ang": 9.4}, "parts_of_the_energy_eV": {"straining_the_slab": 0.01, "straining_the_adsorbate": 0.0, "joining_the_two_in_those_shapes": -0.39}, "rVV10's_term_within_the_whole_eV": -0.2, "bader_charges_e": {"net_on_the_adsorbate's_atoms": 0.01}, "dipole_of_the_free_adsorbate_debye": 0.0, "shift_of_the_vacuum_level_on_adsorption_eV": -0.05, "structure": {"about": "In Å, from the slab's nearest atom, with z along the outward normal.", "cell_ang": [[12.048, 0.0, 0.0], [-0.184, 12.041, 0.0], [0.0, 0.0, 31.0]], "adsorbate": ["B -2.07 -1.55 -0.38", "H -1.65 -1.46 -1.49", "H -3.38 -1.65 -0.40", "H -1.78 -0.76 0.47", "B -3.14 -2.87 0.06", "H -3.53 -2.94 1.17", "H -1.82 -2.75 0.08", "H -3.43 -3.67 -0.78"], "nearest_atoms_of_the_slab": ["H 0.00 0.00 0.00", "O -0.19 -5.03 -0.67", "O -4.66 -1.97 -2.99", "O 0.95 0.16 -0.06", "O -6.27 -1.37 0.16", "O -4.35 -4.67 -3.43", "O -4.50 0.69 -1.97", "O 1.37 -2.43 -0.38", "O -2.35 0.52 -3.99", "Si 1.09 -3.96 -0.91", "H -6.68 -2.22 0.29", "Si -5.24 -0.43 -2.91", "O 0.78 -3.64 -2.47", "O 1.63 -0.72 -2.51", "Si -5.07 -3.28 -3.90", "Si 1.83 -0.91 -0.89", "O 0.01 1.25 -3.14", "O -3.44 -7.01 -2.40"]}}, "orbital_levels_from_the_vacuum_eV": {"about": "A thin slab's edges differ from a thick crystal's, and may be those of either face. An empty level within 1.2 eV of the vacuum is left out.", "r²SCAN+rVV10": {"clean_slab_over_the_whole_zone": {"highest_filled": -8.0, "lowest_empty": -2.19}, "free_adsorbate": {"highest_filled": -8.14, "lowest_empty": -1.6}, "with_the_adsorbate_on_the_mesh": {"highest_filled": -7.98, "lowest_empty": -2.15, "shares_of_those_on_the_adsorbate": [0.0, 0.07]}}, "HSE06": {"clean_slab_over_the_whole_zone": {"highest_filled": -8.93, "lowest_empty": -2.01}, "free_adsorbate": {"highest_filled": -8.85, "lowest_empty": -1.37}, "with_the_adsorbate_on_the_mesh": {"highest_filled": -8.9, "lowest_empty": -1.94, "shares_of_those_on_the_adsorbate": [0.03, 0.05]}}}, "runs_below": "They are those on the slab with its adsorbate, and any that ran out of memory. The references' had like inputs, and are left out with their warnings. The first steps were stopped after six on purpose, which the DFT code can call a failure.", "run_times": ["search for poses with the learned potential PET-MAD-S 1.6.0 and D3 (103 atoms): 1,670 s on 16 vCPUs (AMD EPYC).", "r²SCAN+rVV10 first steps from several poses in the DFT code, 3 runs (103 atoms): 197 to 223 s each on 8 vCPUs (AMD EPYC, Intel Xeon).", "r²SCAN+rVV10 relaxation, 4 runs (103 atoms): 25 to 277 s each on 8 vCPUs (AMD EPYC, Intel Xeon).", "r²SCAN+rVV10 single point, 2 runs (103 atoms): 91 to 134 s each on 8 vCPUs (AMD EPYC).", "rev-vdW-DF2 and RPBE single points (103 atoms): 36 s on 8 vCPUs (AMD EPYC).", "HSE06 single point (103 atoms): 485 s on 8 vCPUs (Intel Xeon).", "ωB97M-V single point (103 atoms): 879 s on 8 vCPUs (AMD EPYC)."]}